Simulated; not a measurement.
{"formula": "Zr2AgZn2", "space_group": "P4/mbm", "property": "Bader charges", "method": {"name": "r²SCAN, with Bader's analysis of the density", "program": "our DFT code", "known_error": "In our tests on over 100 crystals, our DFT code's and VASP's mean charges of an element differed by 0.01 e in the median, and by about 0.3 e at most, in perchlorates, where our DFT code's match a calculation with all the electrons."}, "notes": ["A Bader charge is not an oxidation state: in a salt it's usually smaller, and in an alloy it also counts how the atoms share the space.", "Our own script averages the atoms' charges, and gives any maximum of the density on a bond between two like atoms of a non-metal or metalloid to those atoms.", "Electrons between the atoms, as in an electride, count as an atom's unless the density has a maximum there."], "values": {"mean_charges_e": {"Zr": 1.39, "Ag": -0.95, "Zn": -0.92}, "mean_basin_volumes_Å3": {"Zr": 16.3, "Ag": 23.1, "Zn": 18.0}}, "structure": {"cell": {"a": 6.764, "c": 4.006}, "sites": [["Zr", "4g", 0.1693, 0.6693, 0], ["Ag", "2b", 0, 0, 0.5], ["Zn", "4h", 0.3695, 0.8695, 0.5]], "relaxed_in": "r²SCAN", "starting_structure": "a calculated one from the Alexandria database"}, "ground_state": {"method": "r²SCAN", "program": "our DFT code", "energy_above_hull_meV_per_atom": 38, "magnetic_order": "none"}, "run_times": {"this_property": ["Our DFT code, r²SCAN single point with Bader charges (10 atoms, 504 k-points): 44 s on 4 vCPUs (Intel Xeon)."]}}